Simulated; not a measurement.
{"formula": "SrMgRh2Ga2", "space_group": "P-3m1", "property": "plasma frequency and Fermi velocity", "method": {"name": "r²SCAN", "program": "The DFT code and BoltzTraP2 26.3.1", "known_error": "In our tests on 28 metals, its plasma frequencies missed the measured ones by 13% in the median and were mostly too high, most of all in the magnets Fe and FeSn, at 1.7 and 2.6 times the measured."}, "notes": ["BoltzTraP2 interpolated the bands from 211 irreducible k-points. The sums over the Fermi surface are at 300 K, without spin–orbit coupling. The plasma frequency is Drude's, unscreened. All electrons are taken to have one mean free path λ, which isn't calculated. Correlations that make electrons heavier are left out."], "values": {"plasma_frequency_eV": 3.77, "rms_fermi_velocity_1e5_m_per_s": 5.56, "resistivity_times_mean_free_path_1e-16_ohm_m2": 20.4, "lowest_plasma_frequency_eV": 1.65, "highest_plasma_frequency_eV": 4.46, "resistivity_times_mean_free_path_along_best_axis_1e-16_ohm_m2": 14.9, "resistivity_times_mean_free_path_along_worst_axis_1e-16_ohm_m2": 81.3}, "structure": {"cell": {"a": 4.292, "c": 7.406}, "sites": [["Sr", "1a", 0, 0, 0], ["Mg", "1b", 0, 0, 0.5], ["Rh", "2d", "1/3", "2/3", 0.3581], ["Ga", "2d", "1/3", "2/3", 0.7022]], "relaxed_in": "r²SCAN", "starting_structure": "a calculated one from the Alexandria database"}, "ground_state": {"method": "r²SCAN", "program": "dft", "energy_above_hull_meV_per_atom": 1, "magnetic_order": "none"}, "notes_on_the_results": {"notes": ["The plasma frequency is 4.46 eV in the ab plane and 1.65 along c, with a root mean square of 3.77. On their own k-mesh, these sums have 0.35 states per eV and atom at the Fermi level.", "The resistivity times λ is 14.9 × 10⁻¹⁶ Ω m² in the ab plane and 81.3 along c, with a harmonic mean of 20.4."]}, "run_times": {"this_property": ["r²SCAN single point with band energies, 2 runs (6 atoms, 450 k-points): 14 s (bands at 94 k-points) and 22 s (bands at 211 k-points) on 4 vCPUs (AMD EPYC).", "r²SCAN single point with band energies (6 atoms, 450 k-points, bands at 320 k-points): 10 s on 16 vCPUs (AMD EPYC).", "BoltzTraP2, band interpolation and Boltzmann transport, 2 runs (6 atoms, 4 bands): 5 s (94 irreducible k-points) and 5 s (211 irreducible k-points) on 4 vCPUs (Intel Xeon).", "Together these used 5.7 vCPU-minutes."]}}